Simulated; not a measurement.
{"formula": "MgZrAgIn", "space_group": "Pmmm", "property": "electric field gradients and quadrupole couplings", "method": {"name": "r²SCAN", "program": "dft", "known_error": "In our tests on 74 crystals, 83 quadrupole couplings of various elements lay typically 10% from the measured ones, and within 25% four times in five, though small ones can be far off."}, "notes": ["The gradients are for atoms at rest. Vzz is the tensor's principal value of largest size. A coupling is the size of eQVzz/h, for the isotope's tabulated quadrupole moment Q (Stone, IAEA, INDC(NDS)-0833, 2021).", "Spin–orbit coupling is left out, which can move the gradients at and beside In. In our tests it moved some heavy elements' by next to nothing, and Bi's in Bi₂Se₃ by over half."], "caution": "Some of these results are doubtful; see the notes after them.", "structure": {"cell": {"a": 4.072, "b": 4.359, "c": 4.635}, "sites": [["Mg", "1a", 0, 0, 0], ["Zr", "1g", 0, 0.5, 0.5], ["Ag", "1f", 0.5, 0.5, 0], ["In", "1d", 0.5, 0, 0.5]], "relaxed_in": "r²SCAN", "starting_structure": "a calculated one from the Alexandria database"}, "values": {"sites": {"Mg": {"Vzz_1e21_V_per_m2": 1.59, "asymmetry": 0.15, "isotope": "25Mg", "quadrupole_coupling_size_MHz": 7.65, "highest_NQR_line_MHz": 2.28}, "Zr": {"Vzz_1e21_V_per_m2": -3.88, "asymmetry": 0.99, "isotope": "91Zr", "quadrupole_coupling_size_MHz": 16.5, "highest_NQR_line_MHz": 4.38}, "Ag": {"Vzz_1e21_V_per_m2": 5.69, "asymmetry": 0.63}, "In": {"Vzz_1e21_V_per_m2": 16.1, "asymmetry": 0.13, "Vzz_axis": "along c", "isotope": "115In", "quadrupole_coupling_size_MHz": 300, "highest_NQR_line_MHz": 49.9}}}, "ground_state": {"method": "r²SCAN", "program": "dft", "energy_above_hull_meV_per_atom": 105, "magnetic_order": "none"}, "notes_on_the_results": {"notes": ["By Löwdin's projections, In's p orbital along the axis of Vzz holds 0.92 electrons, and the two across it 1.00 each on average. These counts move charge from anions to cations, so they compare only between sites with like neighbours, and to about 0.03 electron. In our tests an imbalance of under 0.2 electron followed the gradient poorly.", "At Mg, Zr and Ag, a coarser mesh of k-points may change the gradient by up to a quarter, or by 0.04 × 10²¹ V/m² where it is small.", "Where the asymmetry is near 1, Vzz's sign and axis say little."]}, "run_times": {"this_property": ["r²SCAN single point with electric field gradients, 2 runs (4 atoms): 7 s (4,732 k-points) and 13 s (11,628 k-points) on 16 vCPUs (AMD EPYC).", "r²SCAN single point (4 atoms, 2,640 k-points): 56 s on 4 vCPUs (Intel Xeon).", "Together these used 9.1 vCPU-minutes."]}}